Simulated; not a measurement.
{"formula": "La3SnSb2", "space_group": "Immm", "property": "Mössbauer parameters", "of": {"nucleus": "121Sb"}, "method": {"name": "r²SCAN+rVV10", "program": "dft", "known_error": "In our tests its isomer shifts missed 16 measured ones by 0.5 mm/s on average, and its quadrupole couplings missed 83 measured ones of various elements, three of them Sb's, by 10% in the median."}, "notes": ["The parameters are for atoms at rest. Velocities are for the γ ray of 37.13 keV. The coupling is eQVzz, for the ground level's tabulated quadrupole moment Q of −543 mb (Stone, IAEA, INDC(NDS)-0833, 2021).", "The isomer shift is against InSb, from the density at the nucleus by a straight line that is fitted to the measured shifts of 16 sites. In our tests that line put InSb itself at +0.47 mm/s, and not at zero. How well it ranks similar crystals hasn't been tested.", "Spin–orbit coupling is left out, which can move the gradients at and beside Sn and Sb. In our tests it moved some heavy elements' by next to nothing, and Bi's in Bi₂Se₃ by over half."], "caution": "Some of these results are doubtful; see the notes after them.", "values": {"sites": {"Sb": {"isomer_shift_mm_per_s": 0.9, "quadrupole_coupling_mm_per_s": 0.18, "Vzz_1e21_V_per_m2": -0.41, "asymmetry": 0.64, "Vzz_axis": "along c"}}}, "structure": {"cell": {"a": 4.547, "b": 6.526, "c": 14.104}, "sites": [["La", "2a", 0, 0, 0], ["La", "4i", 0, 0, 0.3292], ["Sn", "2d", 0.5, 0, 0.5], ["Sb", "4j", 0.5, 0, 0.166]], "relaxed_in": "r²SCAN+rVV10", "starting_structure": "a calculated one from the Alexandria database"}, "ground_state": {"method": "r²SCAN+rVV10", "program": "dft", "energy_above_hull_meV_per_atom": 95, "magnetic_order": "none"}, "notes_on_the_results": {"notes": ["At Sb, a coarser mesh of k-points changes the quadrupole coupling by 0.03 mm/s.", "By Löwdin's projections, Sb's valence shell holds 1.55 s and 3.86 p electrons, of which the p orbital along the axis of Vzz holds 1.29 electrons, and the two across it 1.29 each on average. These counts move charge from anions to cations, so they compare only between sites with like neighbours, and to about 0.03 electron. In our tests an imbalance of under 0.2 electron followed the gradient poorly. In a few test crystals an s electron was worth about −19 mm/s of shift, and a p electron +1."]}, "run_times": {"this_property": ["r²SCAN+rVV10 single point with electric field gradients, 2 runs (6 atoms): 18 s (960 k-points) and 27 s (1,944 k-points) on 16 vCPUs (Intel Xeon).", "r²SCAN+rVV10 single point (6 atoms, 480 k-points): 76 s on 4 vCPUs (Intel Xeon).", "Together these used 17 vCPU-minutes."]}}